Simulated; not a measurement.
{"fragment": "SiH3Cl", "formula": "SiH3Cl", "covered_by": "Br*, 8 in the cell, or 6.4 a nm²", "face": "tetragonal WSi₂(112)", "about": "Part of a network of reactions for the thermal atomic layer deposition of WSi2 on itself. The slab was cut from the crystal at rev-vdW-DF2's lattice (a = 3.226, c = 7.858 Å), and is 8.4 Å thick, with its lowest 57% of atoms held and Si outermost. In rev-vdW-DF2 it had the lowest surface energy of 19 endings of 9 low-index faces that aren't polar, each in its smallest cell, at chemical potentials midway between those of the film's equilibria with its two neighbouring solids. In rev-vdW-DF2's tests of this slab with Cl, CO and an adatom, a finer k-mesh than the energies' moved an energy of adsorption by up to 0.005 eV (0.3%), a wider cell (where the site was the same) by 0.04 eV (2.4%), and more held layers by 0.09 eV (5.5%), where the percentages are of those energies' mean size. Its outer atoms shift off their symmetric places, in patterns that lie within 0.02 eV a cell of one another. The film is taken to be this form of the crystal, though it may grow in another, or be amorphous.", "method": "Plane-wave PAW DFT in our DFT code. rev-vdW-DF2 made the structures and vibrations, from starts that learned potentials proposed, and r²SCAN+rVV10, optB88-vdW and RPBE are single points on those structures. optB88-vdW is close kin to rev-vdW-DF2, so their agreement shows little. RPBE has no dispersion, so it binds large fragments too weakly, to the slab and to each other. A star marks what is adsorbed. Energies are electronic, with no zero-point energy unless they say so. PET-MAD ran with D3 dispersion. The slab is W24Si60, with its lowest 48 atoms held, in a cell of 1.24 nm² by 27.5 Å, with a dipole correction. Its k-mesh is 2×2 shifted for structures and 3×3 for energies, which are extrapolated from a Gaussian smearing of 0.2 eV. Each energy had a search for lower electronic states. rev-vdW-DF2's also tested for a magnet, and the other methods have spin only where it found one. In a bond or a structure the slab's atoms are marked (s) and the layer's (l), and z is from the slab's highest atom under the layer alone. Atoms count as bonded within 1.22 times the sum of their covalent radii plus 0.1 Å, and hollows of different stacking aren't told apart. Wavenumbers are with the slab held still, so by the reduced mass the stretch of a bond to one of its atoms is too low, by up to about half where that atom is much the lighter. The layer is held still too, so the stretch of a heavy atom's bond to one of its light atoms can be several times too low. The layer's copies are spectators, and whatever the equation names is added to them. Every structure has that same count, which stay whole on the slab but are arranged anew, and its energy is taken against the layer alone, as its own search arranged it, which needn't be the lowest way. What is added can squeeze the spectators into the rest of a small cell, which can cost more than on a wide face at this coverage. Only a metal atom that is added, bare or in a complex, may bond to spectators, and not if one of its ligands is their like. Any other bond to one counts as another species, and so as another step. Whether such a layer would form, or last at a process's temperature, isn't tested here.", "the_layer_alone_in_rev-vdW-DF2": {"copies_by_their_bonds": {"Br to 1 Si": 6, "Br to 1 Si and 1 W": 2}, "it_rebuilds_the_face": "It moves atoms of the slab by up to about 0.9 Å."}, "known_errors": ["Against 9 binding energies of H, O and small molecules on Ru, Rh and Ir, derived from measurements, the mean absolute error was 0.33 eV (29% of the mean size) in rev-vdW-DF2, 0.49 (43%) in r²SCAN+rVV10, 0.33 (29%) in optB88-vdW and 0.29 (25%) in RPBE. In rev-vdW-DF2, all of them were too strong. RPBE's error is mostly that of NH₃ and two alkanes, which it binds too weakly or not at all. In rev-vdW-DF2, 7 differences between them of over 0.2 eV (0.61 on average) were 25% off, and 100% had the right sign. So rev-vdW-DF2 missed our pass mark (0.2 eV and 25%, with differences under 50% off and 85% right in sign). Trends between faces are barely tested. No measured case had a halogen, a precursor or a large ligand, or was on Mo or a compound.", "That check is of clean faces. Among spectators only two values were checked, water's binding among O on Ru and CO's barrier to burning among O on Rh (with 0.44 of a layer, against the measured 0.5), and the mean absolute error was 0.18 eV (20% of the mean size) in rev-vdW-DF2, 0.33 (37%) in r²SCAN+rVV10, 0.18 (21%) in optB88-vdW and 0.27 (30%) in RPBE. These are too few for a pass.", "A lower arrangement may exist. A fragment that is no step's reactant has seldom had such a start.", "Of 161 random states and tops on covered faces, a search twice as long from another seed found one lower by over 0.1 eV for 29 (18%), by 1.12 eV at most, and only a higher one for 25. It found one for 1 of the 2 that had none.", "In 14 random cases with no spin in the narrower cells, VASP's r²SCAN+rVV10 gave the saddles' heights over their two ends within 0.008 eV of this program's on average (1.0% of their mean size), and 0.04 eV at worst."], "search": "The learned potential PET-MAD relaxed 112 starts, and then 64 changes to the lowest. The starts brought the free molecule down onto the layer or into a hole in it, or took its poses from the clean face, so a lower form may lie behind a barrier. Some were set aside, as it bonded to a spectator (1 start); one of the slab's atoms left its site (1 start). Another learned potential relaxed the lowest again. DFT relaxed 3 of the proposed structures.", "reaction": "SiH3Cl(g) → SiH3Cl*", "its_energy_eV": {"covered": {"rev-vdW-DF2": -0.34, "r²SCAN+rVV10": -0.38, "optB88-vdW": -0.45, "RPBE": 0.31, "range": "0.76 eV, 205% of their mean size (0.11 eV without RPBE)", "signs": "differ, but only by RPBE's"}, "clean": {"rev-vdW-DF2": -0.34, "r²SCAN+rVV10": -0.35, "optB88-vdW": -0.39, "RPBE": 0.14}}, "rise_from_the_clean_face_eV": {"rev-vdW-DF2": -0.01, "r²SCAN+rVV10": -0.03, "optB88-vdW": -0.06, "RPBE": 0.16, "range": "0.22 eV, of values near zero (0.05 eV without RPBE)", "signs": "differ, but only by RPBE's"}, "in_rev-vdW-DF2": {"bonded": "it lies clear of the slab", "bonded_on_the_clean_face": "no bond to the slab", "bonds_to_the_slab_Å": "none, and the nearest contact is 3.10 Å", "own_bonds_Å": {"Si1–H2": 1.48, "Si1–H3": 1.49, "Si1–H4": 1.49, "Si1–Cl5": 2.08}, "bader_charge_e": -0.02, "bader_charges_e": {"Si1": 2.68, "H2": -0.64, "H3": -0.65, "H4": -0.65, "Cl5": -0.76}, "work_function_eV": {"the_layer_alone": 5.37, "with_it": 5.49}, "wavenumbers_cm-1": "36 42 50 106 118 233 499 646 683 888 898 917 2152 2192 2207", "to_the_nearest_spectators_Å": ["Si1–Br(l) 3.45", "H2–Br(l) 3.49", "Si1–Br(l) 3.63"], "structure_Å": "Si1 0.00 0.00 3.70; H2 -1.06 0.92 4.19; H3 0.03 -0.06 2.21; H4 1.33 0.36 4.24; Cl5 -0.44 -1.92 4.37; Br(l) 0.80 3.00 2.18; Br(l) -2.86 3.20 2.25; Br(l) -3.28 -0.47 2.21"}, "notes_on_the_results": {"doubts": ["SiH3Cl*, with the layer, moves an atom of the slab by about 0.97 Å, so it doesn't simply lie on the face as that was cut."]}, "run_times": ["a search for a fragment's layers with the learned potential PET-MAD (100 atoms): 1,198 s on 16 vCPUs (AMD EPYC).", "anneals by molecular dynamics, and relaxations with a learned potential, and not DFT (92 atoms): 98 s on one shared H100.", "relaxations with a learned potential, and not DFT, 2 runs (92 to 97 atoms): 1 to 2 s each on one shared H100.", "rev-vdW-DF2 relaxation of a slab in our DFT code, 8 runs (92 to 97 atoms): 66 to 226 s each on 16 vCPUs (AMD EPYC, Intel Xeon).", "rev-vdW-DF2 single point on a slab in our DFT code, with a search for lower electronic states, 4 runs (92 to 97 atoms): 29 to 474 s each on 16 vCPUs (AMD EPYC, Intel Xeon).", "a search for a fragment's poses with the learned potential PET-MAD (89 atoms): 133 s on 16 vCPUs (AMD EPYC).", "a search for a fragment's poses among spectators with the learned potential PET-MAD (97 atoms): 604 s on 16 vCPUs (Intel Xeon).", "r²SCAN+rVV10 single point on a slab in our DFT code, with a search for lower electronic states, 2 runs (92 to 97 atoms): 176 to 214 s each on 16 vCPUs (Intel Xeon).", "optB88-vdW single point on a slab in our DFT code, with a search for lower electronic states, 2 runs (92 to 97 atoms): 74 to 75 s each on 16 vCPUs (Intel Xeon).", "RPBE single point on a slab in our DFT code, with a search for lower electronic states, 2 runs (92 to 97 atoms): 48 to 58 s each on 16 vCPUs (Intel Xeon).", "rev-vdW-DF2 force constants of an adsorbate by finite differences in our DFT code (97 atoms): 438 s on 16 vCPUs (AMD EPYC)."]}